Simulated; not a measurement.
{"title": "Cd dissolved in CsCl-type RuSi", "series": ["Cd in silicides, between the sites", "Cd in silicides, on a metal's site", "Cd in silicides, on a non-metal's site", "Guests in CsCl-type RuSi, between the sites", "Guests in CsCl-type RuSi, on the Ru site", "Guests in CsCl-type RuSi, on the Si site"], "method": "Plane-wave PAW DFT in our DFT code, in a neutral periodic cell of the ideal crystal, of fixed size, at 0 K, with no zero-point energy or spin–orbit coupling. The learned potential PET-OMat-S 1.0 proposed starting structures, and gives none of the values. r²SCAN relaxed them with quicker settings: a 2×2×2 k-mesh, a smearing of 0.2 eV, coarser grids, larger cores for a host's late metals, and plane waves that fade out around 390 eV. r²SCAN's energies are single points at those structures, on a 6×6×6 mesh (interpolated from a coarser one) with that cutoff at 450 eV and a search for lower electronic and magnetic states, and are extrapolated from a smearing of 0.1 eV to none. PBEsol, RPBE and optB86b-vdW gave single points on the coarse mesh, with spin only where r²SCAN has moments and with those structures stretched to each one's own lattice, and take r²SCAN's correction for the mesh.", "definitions": "A solution energy is that of putting one guest atom in the crystal, and is positive where that costs energy. The guest comes from hexagonal close-packed Cd. A removed host atom goes to a reservoir at either of two limits. Each is where the host meets that pure element (hexagonal close-packed Ru; diamond-cubic Si) or, if that comes first, where the other element's vacancies cost nothing. Each method has its own limits, which are named as in r²SCAN. These are outer bounds, which ignore antisites, the host's other compounds and any that the guest would form. A relaxation volume is by how much the defect would swell a free crystal, from the cell's pressure. The strain energy is roughly what that swelling would take off the solution energy, and hasn't been taken off. A route's highest saddle includes the making of any vacancy, and so is its activation energy in equilibrium, along its easiest direction. Routes and sites that aren't listed aren't compared, and may be lower.", "known_errors": "These solution energies haven't been checked against measurements. Interstitials' barriers in compounds haven't been checked against measurements. In compounds, activation energies were on average 51% off the measured ones, and 9 of 10 were too high. That misses our mark for the values. In tests, a final mesh 1.6 times as dense moved 9 solution energies by 0.03 eV on average (0.9% of their size, and 0.06 eV at most). Cells of twice the size moved 15 solution energies by 0.05 eV on average (1.4% of their size, and 0.19 eV at most). VASP in our DFT code's place moved 9 solution energies by 0.01 eV on average (0.3% of their size, and 0.03 eV at most).", "doubts": ["Some of these results are doubtful; see the notes after them."], "host": {"name": "CsCl-type RuSi", "structure": "CsCl type", "space_group": "Pm-3m (221)", "r²SCAN lattice constants, Å": [2.914, 2.914, 2.914], "r²SCAN bulk modulus, GPa": 279, "supercell": "108 sites, at least 12.36 Å from their images", "formation energy, eV per atom": {"r²SCAN": -0.65, "PBEsol": -0.71, "RPBE": -0.6, "optB86b-vdW": -0.59}, "r²SCAN mean Bader charges, e": {"Ru": -0.78, "Si": 0.78}, "r²SCAN chemical potentials, in eV from the pure elements'": {"Si-rich": {"Ru": -1.3, "Si": 0.0}}}, "sites": {"on the Ru site": {"solution energy, eV": {"against pure Ru": {"r²SCAN": 5.13, "PBEsol": 4.68, "RPBE": 4.68, "optB86b-vdW": 4.58}, "Ru-rich (where Si vacancies cost nothing)": {"r²SCAN": 4.1, "PBEsol": 4.18, "RPBE": 3.95, "optB86b-vdW": 4.01}, "Si-rich": {"r²SCAN": 3.83, "PBEsol": 3.25, "RPBE": 3.48, "optB86b-vdW": 3.4}}, "agreement": "r²SCAN, PBEsol, RPBE and optB86b-vdW put its value against pure Ru from 4.58 to 5.13 eV, a spread of 11% of r²SCAN's value.", "in r²SCAN": {"guest's nearest atoms' distances, Å": {"Si": [2.64, 2.64, 2.64, 2.64, 2.64, 2.64, 2.64, 2.64], "Ru": [2.92, 2.92, 2.92, 2.92, 2.92, 2.92]}, "guest's Bader charge, e": 0.23, "guest's Bader volume, Å³": 13.5, "guest's moment, μB": 0.0, "relaxation volume, Å³": 9.3, "those distances in the perfect crystal, Å": {"Si": [2.52, 2.52, 2.52, 2.52, 2.52, 2.52, 2.52, 2.52], "Ru": [2.91, 2.91, 2.91, 2.91, 2.91, 2.91]}, "guest's distance from the site, Å": 0.0, "largest move of a host atom, Å": 0.12, "strain energy of the fixed cell, eV": 0.06, "atoms around the guest (x y z from it, Å)": "Si 1.53 1.53 1.52; Si -1.53 -1.52 -1.52; Si 1.53 -1.53 1.52; Si -1.53 -1.53 1.52; Si -1.53 1.53 1.52; Si 1.53 -1.53 -1.52; Si -1.53 1.53 -1.52; Si 1.53 1.53 -1.52; Ru 0.00 0.00 -2.92; Ru 0.00 0.00 2.92; Ru -2.92 0.00 0.00; Ru 0.00 -2.92 0.00; Ru 2.92 0.00 0.00; Ru 0.00 2.92 0.00"}}, "on the Si site": {"solution energy, eV": {"against pure Si": {"r²SCAN": 1.94, "PBEsol": 2.22, "RPBE": 2.16, "optB86b-vdW": 1.97}, "Ru-rich (where Si vacancies cost nothing)": {"PBEsol": 1.3, "RPBE": 1.69, "optB86b-vdW": 1.37}, "Si-rich": {"r²SCAN": 1.94, "PBEsol": 2.22, "RPBE": 2.16, "optB86b-vdW": 1.97}}, "in r²SCAN": {"guest's nearest atoms' distances, Å": {"Ru": [2.64, 2.64, 2.64, 2.64, 2.64, 2.64, 2.64, 2.64], "Si": [2.92, 2.92, 2.92, 2.92, 2.92, 2.92]}, "guest's Bader charge, e": 0.43, "guest's Bader volume, Å³": 12.3, "guest's moment, μB": 0.0, "relaxation volume, Å³": 6.3, "those distances in the perfect crystal, Å": {"Ru": [2.52, 2.52, 2.52, 2.52, 2.52, 2.52, 2.52, 2.52], "Si": [2.91, 2.91, 2.91, 2.91, 2.91, 2.91]}, "guest's distance from the site, Å": 0.0, "largest move of a host atom, Å": 0.11, "strain energy of the fixed cell, eV": 0.03, "atoms around the guest (x y z from it, Å)": "Ru -1.52 -1.52 -1.52; Ru 1.52 1.52 -1.52; Ru -1.52 1.52 -1.52; Ru -1.52 -1.52 1.52; Ru 1.52 -1.52 -1.52; Ru 1.52 -1.52 1.52; Ru -1.52 1.52 1.52; Ru 1.52 1.52 1.52; Si 0.00 0.00 -2.92; Si 0.00 0.00 2.92; Si 2.92 0.00 0.00; Si 0.00 -2.92 0.00; Si -2.92 0.00 0.00; Si 0.00 2.92 0.00"}}, "added, as an interstitial": {"solution energy, eV": {"r²SCAN": 8.13, "PBEsol": 8.09, "RPBE": 7.6, "optB86b-vdW": 7.54}, "agreement": "r²SCAN, PBEsol, RPBE and optB86b-vdW put it from 7.54 to 8.13 eV, a spread of 7% of r²SCAN's value.", "in r²SCAN": {"form": "The guest is on a site of Si, 0.12 Å from its centre. An atom of Si (2.7 Å from the guest) lies off the sites, 2.13 Å from an atom of Si.", "guest's nearest atoms' distances, Å": {"Ru": [2.67, 2.67, 2.68, 2.68, 2.69, 2.69, 2.72, 2.72], "Si": [2.71, 2.77, 2.98, 2.98, 2.99, 2.99, 2.99]}, "guest's moment, μB": 0.0, "relaxation volume, Å³": 30.7, "atoms around the guest (x y z from it, Å)": "Ru 1.41 -1.59 1.61; Ru 1.41 1.59 1.61; Ru -1.63 -1.54 -1.46; Ru -1.63 1.54 -1.46; Ru -1.59 -1.51 1.56; Ru -1.59 1.51 1.56; Si 2.33 0.00 -1.38; Ru 1.27 -1.92 -1.45; Ru 1.27 1.92 -1.45; Si -0.01 0.00 -2.77; Si -0.10 0.00 2.97; Si -2.98 0.00 0.03; Si 2.91 0.00 0.67; Si -0.14 -2.99 0.11; Si -0.15 2.99 0.11", "strain energy of the fixed cell, eV": 0.61}}}, "compared": {"Ru-rich (where Si vacancies cost nothing)": {"lowest of these sites": {"r²SCAN": "Si site", "PBEsol": "Si site", "RPBE": "Si site", "optB86b-vdW": "Si site"}, "each route's highest saddle over the guest on its lowest site, eV": {"as an interstitial": {"r²SCAN": 9.48, "PBEsol": 9.48, "RPBE": 8.65, "optB86b-vdW": 8.85}, "by Ru vacancies": {"r²SCAN": 6.65, "PBEsol": 7.73, "RPBE": 6.38, "optB86b-vdW": 7.07}, "by Si vacancies": {"r²SCAN": 2.47, "PBEsol": 2.37, "RPBE": 2.02, "optB86b-vdW": 2.1}}, "lowest of these routes": {"r²SCAN": "by Si vacancies", "PBEsol": "by Si vacancies", "RPBE": "by Si vacancies", "optB86b-vdW": "by Si vacancies"}}, "Si-rich": {"lowest of these sites": {"r²SCAN": "Si site", "PBEsol": "Si site", "RPBE": "Si site", "optB86b-vdW": "Si site"}, "each route's highest saddle over the guest on its lowest site, eV": {"as an interstitial": {"r²SCAN": 9.21, "PBEsol": 8.56, "RPBE": 8.17, "optB86b-vdW": 8.25}, "by Ru vacancies": {"r²SCAN": 5.84, "PBEsol": 4.97, "RPBE": 4.97, "optB86b-vdW": 5.27}, "by Si vacancies": {"r²SCAN": 2.74, "PBEsol": 3.29, "RPBE": 2.49, "optB86b-vdW": 2.7}}, "lowest of these routes": {"r²SCAN": "by Si vacancies", "PBEsol": "by Si vacancies", "RPBE": "by Si vacancies", "optB86b-vdW": "by Si vacancies"}}}, "notes_on_the_results": {"doubts": ["In r²SCAN the guest and a vacancy on the Ru sites still attract by 0.37 eV when 5.05 Å apart. If that comes from the cell's size, that site's solution, binding and activation energies are off by up to as much.", "In r²SCAN the guest and a vacancy on the Si sites still repel by 0.39 eV when 5.05 Å apart. If that comes from the cell's size, that site's solution, binding and activation energies are off by up to as much.", "The route as an interstitial has doubts, which its own record lists.", "The route by Ru vacancies has doubts, which its own record lists.", "The route by Si vacancies has doubts, which its own record lists."]}, "run_times": ["r²SCAN relaxation of the perfect supercell, in our DFT code (108 atoms): 90 s on 16 vCPUs (Intel Xeon).", "r²SCAN single points at the full cutoff, on the fine mesh with a search for lower electronic states, and on the coarse mesh, in our DFT code, 5 runs (108 to 109 atoms): 38 to 55 s each on one H100.", "single points in PBEsol, RPBE, optB86b-vdW, in our DFT code, 4 runs (108 to 109 atoms): 11 to 19 s each on one H100.", "relaxations of a reference crystal or molecule in each functional, in our DFT code, 8 runs (2 to 8 atoms): 6 to 22 s each on 8 vCPUs (AMD EPYC, Intel Xeon 6975P-C, Intel Xeon Platinum 8488C).", "a search for single sites' forms with the learned potential PET-OMat-S 1.0, which only proposes structures, 2 runs (108 atoms): 64 to 89 s each on 4 vCPUs (AMD EPYC).", "r²SCAN relaxations of one site, in our DFT code, 2 runs (108 atoms): 56 to 62 s each on 8 vCPUs (AMD EPYC 9755).", "a search for forms and paths with the learned potential PET-OMat-S 1.0, which only proposes structures (109 atoms): 3,756 s on 8 vCPUs (Intel Xeon).", "a stretch of the search for the lowest path, which is many r²SCAN relaxations and elastic bands, in our DFT code (109 atoms): 463 s on one H100."]}